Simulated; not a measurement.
{"formula": "Co3Ge2", "space_group": "R-3m", "property": "magnetic moments under pressure", "method": {"name": "r²SCAN, from cells of slightly less and more volume with the shape and atoms relaxed, at 0 K", "program": "dft", "known_error": "In our tests of r²SCAN on three strongly magnetic metals, the net moment's fall with pressure was within 12% of the measured one in two of them, but three times too small in YFe₂, and in 29 crystals whose d ln m/d ln V was 1 or more, another meta-GGA found no magnetic order in half, and typically differed by a factor of two in the rest."}, "notes": ["The remaining notes are on the crystal's structure and ground state.", "r²SCAN puts the magnetic metals Cr, Fe and Co too low in energy beside many of their compounds, so one that has been made can seem unstable, most of all where that element is among its competing phases.", "r²SCAN can give a metal moments that are too large, or that the real one lacks, and can choose the wrong order."], "caution": "The crystal's structure or ground state is in some doubt; see the notes after the results.", "structure": {"cell": {"a": 4.943, "c": 18.397}, "sites": [["Co", "18h", 0.1656, 0.8344, 0.4384], ["Ge", "6c", 0, 0, 0.1176], ["Ge", "6c", 0, 0, 0.3321]], "relaxed_in": "r²SCAN", "starting_structure": "a calculated one from the Open Quantum Materials Database"}, "values": {"log_moment_slope_with_log_volume": 1.8, "hydrostatic_bulk_modulus_GPa": 149}, "ground_state": {"method": "r²SCAN", "program": "dft", "energy_above_hull_meV_per_atom": 59, "magnetic_order": "antiferromagnetic"}, "notes_on_the_results": {"notes": ["With 2% less and more volume (steps of 0.02 in ln V), and the shape and atoms relaxed, in the same magnetic order, the pressure changes by +3.13 and −2.83 GPa, which is a bulk modulus of 149 GPa. Each 1% of volume changes a by 0.28% and c by 0.44%.", "The integral of the spin density's size, which is 0.78 μB per atom, changes by −3.61% when squeezed and by +3.59% when stretched, so d ln m/d ln V is 1.80.", "The remaining notes are on the crystal's structure and ground state.", "Learned potentials relaxed some other structures of this formula and put them higher, and DFT didn't calculate them, so one may still be lower."]}, "run_times": {"this_property": ["r²SCAN relaxation in a fixed cell, 5 runs (20 atoms, 432 k-points, spin-polarised): from 28 s (1 step) to 69 s (4 steps) on 16 vCPUs (AMD EPYC), summing to 3.5 min."]}}